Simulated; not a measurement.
{"formula": "La2TeO6", "space_group": "P2_12_12_1", "property": "Seebeck coefficient against doping and temperature", "of": {"carriers": "electrons"}, "method": {"name": "Boltzmann equation at a constant relaxation time, on HSE06's bands with spin–orbit coupling, as our own script fitted them to its levels and r²SCAN's", "program": "The DFT code and BoltzTraP2 26.3.1", "known_error": "In our only tests with gaps over 1 eV in r²SCAN, on three oxides and TiCoSb, whose gaps reach 2.2 eV, it fell short of all 14 measured coefficients, typically by a third. Our checks add no k-points between the lines that a note describes, so a value can occasionally be off by several times what they show, above all where many bands cross near an edge, as in a supercell."}, "notes": ["Each mass is that of one parabolic band with as many electrons and the same conductivity or Seebeck coefficient.", "The values without an axis are for grains of all orientations side by side.", "While one sign of carrier conducts, the coefficient depends on how the relaxation time changes with energy, and not on its length. The second set of values has scattering in proportion to the density of states, which in doped crystals missed measurements by more, nearly always falling short, and sometimes had the wrong sign.", "The highest power factor is sought among the dopings of 10¹⁷ to 10²¹ per cm³ that give the coefficient the carriers' own sign, and leave the Fermi level within 0.5 eV of the gap.", "Doping only moves the Fermi level in the static crystal's bands, which is crude at 10²¹ per cm³. Phonon drag and polarons are left out, and whether the crystal can be so doped or so heated isn't calculated.", "The remaining notes are on the crystal's structure and ground state.", "The gap in r²SCAN is typically 20 to 30% too narrow, by our tests."], "caution": "The crystal's structure or ground state is in some doubt; see the notes after the results.", "values": {"net_doping_per_cm3": [1e+18, 1e+19, 1e+20, 1e+21], "seebeck_coefficient_microvolt_per_K": {"300 K": [-434, -242, -86, -14], "600 K": [-527, -330, -150, -30], "900 K": [-581, -384, -195, -48]}, "seebeck_coefficient_with_scattering_by_density_of_states_microvolt_per_K": {"300 K": [-383, -194, -50, 30], "600 K": [-470, -274, -97, 33], "900 K": [-520, -323, -134, 22]}, "seebeck_coefficient_by_axis_microvolt_per_K": {"a": {"300 K": [-436, -244, -89, -26], "600 K": [-532, -336, -157, -48], "900 K": [-592, -394, -207, -66]}, "b": {"300 K": [-433, -240, -82, 5], "600 K": [-521, -325, -143, -11], "900 K": [-572, -375, -185, -33]}, "c": {"300 K": [-433, -241, -86, null], "600 K": [-525, -328, -147, null], "900 K": [-576, -379, -189, null]}}, "conductivity_over_relaxation_time_1e18_per_ohm_m_s": {"300 K": [0.042, 0.42, 3.8, 20], "600 K": [0.038, 0.38, 3.5, 18], "900 K": [0.033, 0.32, 3.0, 16]}, "conductivity_over_relaxation_time_by_axis_1e18_per_ohm_m_s": {"a": {"300 K": [0.047, 0.46, 4.4, 29], "600 K": [0.043, 0.43, 4.1, 26], "900 K": [0.039, 0.38, 3.6, 23]}, "b": {"300 K": [0.038, 0.38, 3.4, 13], "600 K": [0.034, 0.33, 3.0, 13], "900 K": [0.028, 0.28, 2.5, 11]}, "c": {"300 K": [0.042, 0.41, 3.7, 18], "600 K": [0.037, 0.37, 3.4, 16], "900 K": [0.031, 0.31, 2.9, 14]}}, "fermi_level_above_the_conduction_band_bottom_eV": {"300 K": [-0.07, 0.0, 0.11, 0.4], "600 K": [-0.19, -0.07, 0.09, 0.38], "900 K": [-0.34, -0.16, 0.04, 0.35]}, "conductivity_mass_in_electron_masses": {"300 K": [0.67, 0.68, 0.74, 1.4], "600 K": [0.74, 0.75, 0.81, 1.5], "900 K": [0.86, 0.87, 0.94, 1.8]}, "seebeck_mass_in_electron_masses": {"300 K": [0.63, 0.63, 0.65, null], "600 K": [0.65, 0.65, 0.66, 0.5], "900 K": [0.66, 0.66, 0.66, 0.53]}, "highest_power_factor_over_relaxation_time_1e10_W_per_m_K2_s": {"300 K": 3.1, "600 K": 7.9, "900 K": 12}, "doping_at_that_power_factor_per_cm3": {"300 K": 4e+19, "600 K": 1e+20, "900 K": 2e+20}, "seebeck_coefficient_at_that_power_factor_microvolt_per_K": {"300 K": -137, "600 K": -150, "900 K": -164}, "gap_of_these_bands_eV": 5.01}, "structure": {"cell": {"a": 5.527, "b": 9.481, "c": 10.396}, "sites": [["La", "4a", 0.0266, 0.1049, 0.4555], ["La", "4a", 0.0283, 0.2179, 0.8588], ["Te", "4a", 0.0407, 0.496, 0.3603], ["O", "4a", 0.0671, 0.8535, 0.0202], ["O", "4a", 0.1678, 0.9462, 0.2788], ["O", "4a", 0.176, 0.6341, 0.2472], ["O", "4a", 0.2018, 0.6371, 0.8252], ["O", "4a", 0.2157, 0.1115, 0.064], ["O", "4a", 0.2469, 0.5843, 0.491]], "relaxed_in": "r²SCAN", "starting_structure": "a calculated one from the Materials Project"}, "ground_state": {"method": "r²SCAN", "program": "dft", "energy_above_hull_meV_per_atom": 0, "magnetic_order": "none"}, "notes_on_the_results": {"notes": ["The bands are r²SCAN's, corrected by a fit to HSE06's own levels at 36 k-points. Near the edges the fit misses a point that is left out of it by about 2 meV, on average.", "The bands have a gap of 5.01 eV, against a gap of 3.88 eV in r²SCAN with spin–orbit coupling. HSE06 places f bands only roughly, so these results would be unreliable if the narrow f bands of La lay near a band edge, which this calculation doesn't tell.", "Within 0.3 eV of their bottom, the conduction bands have minima at Γ (one valley).", "The sums count the calculated bands' states within 1.2 eV of the band edges, with BoltzTraP2's limit on the Fermi function's argument (fd._FD_XMAX) set to 60. For the second set, our script finds the mean squared velocity at each energy in bins of 0.005 meV, on up to eight randomly shifted k-meshes.", "BoltzTraP2 interpolated the bands from 221 k-points that symmetry leaves distinct, and misses further points near the edges by about 1 meV. The crystal's lattice planes lie up to 10.4 Å apart, so each k-point near a band edge was put on a line of 12 across the zone, at right angles to those planes. As a check, the sums were repeated with lines of half as many, and with a Fourier series that is smoother from one line to the next, each time with other random shifts. That changes the given tables of Seebeck coefficients and conductivities by 5% or less, with a coefficient's size taken as at least 86 μV/K and at most 500. Any that it changes by over 5%, or doesn't give, is null, as is an axis's coefficient wherever its conductivity is. So is any mass or power factor that rests on one, or itself changes by over 10%, or whose best doping isn't settled.", "The remaining notes are on the crystal's structure and ground state.", "Learned potentials relaxed some other structures of this formula and put them higher, and DFT didn't calculate them, so one may still be lower."]}, "run_times": {"this_property": ["r²SCAN+SOC single point with band energies, 7 runs (36 atoms, 24 k-points): from 54 s (bands at 5 k-points) to 1.8 min (bands at 34 k-points) on 16 vCPUs, summing to 9.2 min.", "Gaussian-process model of a hybrid's correction to the bands, 3 runs: 1 to 2 s each on 4 vCPUs (Intel Xeon), summing to 4 s.", "HSE06+SOC single point with band energies, 5 runs (36 atoms, 12 k-points, bands at 6 k-points, light settings): 13 to 19 min each on 8 vCPUs, summing to 80 min.", "r²SCAN+SOC single point with band energies, 4 runs (36 atoms, 24 k-points): from 3.8 min (bands at 40 k-points) to 12 min (bands at 41 k-points) on 16 vCPUs (Intel Xeon), summing to 33 min.", "BoltzTraP2, band interpolation and Boltzmann transport, 3 runs (36 atoms, 64 bands): from 45 s (133 irreducible k-points) to 49 s (221 irreducible k-points) on 4 vCPUs (AMD EPYC), summing to 2.3 min.", "BoltzTraP2, band interpolation and search for valleys (36 atoms, 64 bands, 65 irreducible k-points): 3 s on 4 vCPUs (AMD EPYC).", "Together these used 22 vCPU-hours."]}}